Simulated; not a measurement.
{"formula": "Mn2VO4(OH)", "space_group": "Pnma", "property": "effective masses", "method": {"name": "r²SCAN+U without spin–orbit coupling or phonons, as the bare bands' conductivity masses, averaged over each edge's carriers at 300 K", "program": "The DFT code and BoltzTraP2 26.3.1"}, "notes": ["A carrier's mass is the harmonic mean over directions.", "The distance to the next band is the least at one k-point, among the states within 0.1 eV of the edge.", "A density-of-states mass is that of one band with both spins which would hold as many carriers.", "The moments are held in their order, which a real crystal may have lost at 300 K. Another order, even of nearly the same energy, can halve or double a heavy mass.", "These masses can depend strongly on the U, and with the same U two codes differed by a quarter in one of our tests. Real carriers in such a crystal may hop as small polarons, which are left out.", "Coordinates of k are in the reciprocal axes of the conventional cell.", "The remaining notes are on the crystal's structure and ground state.", "In our tests on oxides of divalent Mn or Ni, the gap in r²SCAN with a U was mostly too narrow, by up to 1.8 eV.", "r²SCAN+U can choose the wrong magnetic order, or give one to a crystal that really has none."], "caution": "Some of these results are doubtful; see the notes after them.", "structure": {"cell": {"a": 14.906, "b": 6.094, "c": 9.159}, "sites": [["Mn", "4c", 0.0716, 0.25, 0.0806], ["Mn", "4c", 0.2872, 0.25, 0.1574], ["Mn", "8d", 0.1381, 0.5031, 0.3743], ["V", "4c", 0.0753, 0.25, 0.6861], ["V", "4c", 0.335, 0.25, 0.5257], ["O", "4c", 0.0535, 0.25, 0.3083], ["O", "4c", 0.0994, 0.25, 0.8665], ["O", "4c", 0.253, 0.25, 0.3852], ["O", "4c", 0.2744, 0.25, 0.9259], ["O", "4c", 0.4351, 0.25, 0.4464], ["O", "4c", 0.4615, 0.25, 0.8434], ["O", "8d", 0.1213, 0.0159, 0.609], ["O", "8d", 0.1712, 0.512, 0.1332], ["H", "4c", 0.2124, 0.25, 0.8907], ["H", "4c", 0.4924, 0.25, 0.1564]], "relaxed_in": "r²SCAN+U (U = 1.7 eV on Mn and 1 eV on V)", "starting_structure": "a measured one from the Crystallography Open Database"}, "values": {"electron_mass_mₑ": 11, "electron_masses_by_direction_mₑ": {"along c": 9.8, "along b": 11, "along a": 14}, "electron_density_of_states_mass_mₑ": 8.1, "effective_density_of_conduction_states_at_300_K_per_cm3": 5.8e+20, "conduction_bottom_at": "near k = (0, 0.22, 0)", "distance_to_the_next_conduction_band_of_its_spin_eV": 0.0, "distance_to_the_conduction_bottom_of_the_other_spin_eV": 0.03, "hole_mass_mₑ": 11, "hole_masses_by_direction_mₑ": {"along b": 4.3, "along c": 44, "along a": 47}, "hole_density_of_states_mass_mₑ": 8.0, "effective_density_of_valence_states_at_300_K_per_cm3": 5.7e+20, "valence_top_at": "near k = (0, 0, 0.22)", "distance_to_the_next_valence_band_of_its_spin_eV": 0.0, "distance_to_the_valence_top_of_the_other_spin_eV": 0.03}, "ground_state": {"method": "r²SCAN+U", "program": "dft", "energy_above_hull_meV_per_atom": 2, "magnetic_order": "ferrimagnetic"}, "notes_on_the_results": {"notes": ["The remaining notes are on the crystal's structure and ground state.", "In its magnetic order, a distortion shifts atoms by up to 0.01 Å, which is averaged out in the structure that is given."], "on_the_method": {"known_error": "We have no test on magnets or on bands as narrow as its electrons' and holes', whose masses depend strongly on the functional and the U, and whose real carriers often hop as small polarons."}}, "run_times": {"this_property": ["r²SCAN+U single point with band energies, 8 runs (72 atoms, 48 k-points, spin-polarised): from 80 s (bands at 2 k-points) to 9.4 min (bands at 160 k-points) on 16 vCPUs (AMD EPYC), summing to 45 min.", "BoltzTraP2, band interpolation and Boltzmann transport (72 atoms, 32 bands, 174 irreducible k-points): 6 s on 4 vCPUs (AMD EPYC).", "Together these used 12 vCPU-hours."]}}